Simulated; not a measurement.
{"material": "amorphous SiO₂/largely crystalline HfO₂ with an oxide layer of 75% Yb and 25% Be", "family": "dipole layers between amorphous silica and largely crystalline hafnia", "design": {"dopant": "Be", "codopant": "Yb", "share": 75}, "added_cations_1e14_per_cm2": {"Be": 1.81, "Yb": 5.44}, "method": "Learned potentials made this structure. NEP89 quenched the two films, and PET-MAD relaxed them, and then, with every mass set to 25 u, melted the middle of the stack at 5000 K, held it at 3200 K for 4.5 ps, cooled it to 1400 K in 9 ps and then to 100 K, and relaxed it. r²SCAN in VASP at 420 eV (PAW, Γ point, dipole correction) then relaxed it for up to 12 steps, towards 0.12 eV/Å. Atoms tagged 0 stayed where the potentials put them, and those tagged 2 moved as one body. A threshold shift is the vacuum step of a blank, which is the same stack with a layer of HfO₂, less this stack's. The learned potential is poor for open 4f shells, so it melted Lu in place of Yb, and only the DFT relaxation tells the two apart. There Yb is trivalent, with its 4f electrons held in the core, so their levels are left out of the gap. Our DFT code has no PAW file of Eu, Gd or Yb with 4f in the core, so VASP calculated these cells. The undoped ones are our DFT code's.", "check_against_measurements": "This method missed its check: for six elements, differences between mean shifts were 0.32 V off, where 0.25 was allowed and predicting no change gives 0.44. That supports a large change's direction, and not its size. The other quantities are unchecked. No measured shift was compared for Be. No measured shift was compared for Yb.", "limits": "There is no silicon channel, gate metal or fixed charge, and the layer was put at the interface by hand. The potentials have no explicit long-range electrostatics. PET-MAD's energies favour large dipoles more than r²SCAN's do, so it probably exaggerates differences between layers. The slab's free faces can set its gap. The melt's height is fixed by an assumed volume for each oxide, which the added thickness mostly repeats.", "note": "This is one small glass. Its step scatters from glass to glass by 0.6 to 1.2 V, depending on the layer, so only the mean of many is a prediction. A state's shares are of its weight inside VASP's PAW spheres, and another division would give other shares.", "zero_of_the_shifts": "The blank only adds HfO₂ to HfO₂, which should shift nothing, yet its vacuum step lies 0.26 ± 0.05 V from that of the stack with no layer, for an unknown cause. So the zero of these shifts is unsure by about that much, and those from the blank were mostly more negative than the measured ones.", "threshold_shift_of_all_cells_V": {"mean": -0.31, "standard_error": 0.082, "cells": 125, "mean_from_the_stack_with_no_layer": -0.051}, "r2SCAN": {"vacuum_step_hafnia_less_silica_eV": -0.893, "slab_gap_eV": 4.439, "highest_filled_state_shares": {"O": 0.95, "Si": 0.0, "Hf": 0.05, "Yb": 0.0, "Be": 0.0}, "lowest_empty_state_shares": {"O": 0.15, "Si": 0.01, "Hf": 0.78, "Yb": 0.06, "Be": 0.0}, "threshold_shift_V": 0.345, "largest_force_left_eV_per_angstrom": 1.35, "dopants": {"Be": {"effective_coordination_number": 2.99, "oxygen_bond_angstrom": 1.526, "share_of_its_oxygens_on_Si": 0.67, "share_of_its_oxygens_on_Hf": 0.33}, "Yb": {"effective_coordination_number": 5.05, "oxygen_bond_angstrom": 2.188, "share_of_its_oxygens_on_Si": 0.58, "share_of_its_oxygens_on_Hf": 0.54}}, "Si_O_Si_bridges": 39, "oxygens_on_one_Si": 17, "O_O_bonds": 0}, "structure_from_the_learned_potentials": {"cell_angstrom": [10.5, 10.5, 29.0], "elements": "O O Si Si O O O O O Si O O O Si Si Si O O Si O Si O O Si O Si O Si O O O O O O O Si Si O Si O Si Si Si O O O Si Si O Si O O O O Si O O Si O O O O O O Si O O O O O Si O Hf O O O O Hf Hf Hf O O O O O Hf O Hf O Hf O O O O Hf Hf O O Hf O O O Hf Hf Hf O O O O Hf O O Hf O O Hf Hf O O O O O O O O Hf O Hf O O O O Hf O O O Hf Hf O Hf O O Hf O Yb Yb Yb Yb O O O O O Be O O Yb Be O Yb O O O", "tags": "0101110001010011111010110011101101100000001000010100000110111011010100112212122211112121211122221212111212221122211211221221111211121221222112121111111111111111111", "positions_angstrom": [[4.548, 9.423, 6.41], [9.864, 3.575, 9.406], [1.286, 8.733, 9.019], [0.555, 2.553, 9.903], [3.936, 3.746, 19.358], [3.82, 1.954, 11.121], [8.358, 1.677, 8.58], [8.595, 7.397, 7.873], [8.01, 4.345, 7.685], [4.545, 5.566, 10.294], [7.079, 8.586, 5.92], [0.121, 1.836, 11.241], [4.397, 6.359, 8.797], [4.321, 5.8, 7.3], [3.696, 8.417, 16.043], [4.344, 1.45, 12.532], [8.839, 6.265, 10.223], [0.92, 5.737, 14.56], [1.276, 4.193, 14.296], [0.946, 1.65, 8.562], [9.366, 7.48, 9.28], [2.76, 8.645, 8.331], [5.953, 1.501, 9.815], [6.58, 6.38, 12.773], [8.089, 6.135, 5.694], [7.242, 4.876, 6.34], [7.927, 2.91, 15.985], [4.598, 2.431, 9.764], [5.806, 1.303, 15.31], [6.336, 0.711, 5.438], [6.486, 7.921, 13.172], [3.077, 5.628, 11.055], [6.229, 2.314, 7.477], [7.917, 1.304, 13.799], [2.12, 3.998, 12.935], [0.662, 1.818, 6.951], [0.393, 9.435, 6.344], [3.767, 2.085, 8.412], [6.037, 2.273, 5.88], [2.039, 2.406, 6.375], [8.977, 3.139, 8.149], [6.831, 1.205, 8.478], [10.292, 9.03, 11.388], [0.237, 0.528, 6.045], [6.647, 10.227, 7.857], [4.456, 2.57, 5.739], [3.451, 2.866, 6.994], [9.556, 6.175, 11.675], [1.895, 8.942, 5.902], [1.831, 4.627, 11.444], [9.952, 2.892, 6.866], [6.951, 3.549, 5.368], [3.434, 4.455, 7.276], [9.718, 8.455, 5.751], [8.378, 7.651, 6.286], [4.91, 4.011, 9.92], [1.822, 3.554, 10.236], [3.227, 8.516, 6.757], [10.014, 9.969, 12.616], [0.28, 5.115, 11.659], [4.139, 2.409, 13.734], [3.613, 6.975, 6.43], [7.906, 0.111, 16.144], [5.712, 6.059, 11.365], [6.135, 9.835, 6.359], [9.16, 8.85, 10.174], [0.512, 7.299, 9.195], [10.326, 7.536, 12.075], [0.296, 9.447, 7.957], [5.799, 5.492, 6.734], [7.416, 1.495, 15.312], [1.19, 9.363, 10.522], [1.468, 0.117, 22.102], [5.303, 8.872, 21.623], [9.403, 4.676, 17.235], [0.1, 0.121, 23.575], [1.2, 7.152, 19.901], [9.305, 1.867, 23.202], [1.467, 7.117, 22.101], [9.305, 8.866, 23.205], [3.704, 8.797, 17.676], [6.479, 7.097, 19.882], [3.911, 7.141, 19.675], [7.524, 6.632, 16.166], [5.348, 7.12, 23.581], [5.64, 5.65, 15.961], [8.16, 0.117, 23.631], [7.648, 7.247, 18.129], [2.58, 1.867, 21.819], [0.005, 5.191, 19.407], [1.534, 5.28, 18.022], [4.989, 0.044, 12.596], [0.1, 7.12, 23.576], [8.16, 3.618, 23.629], [4.052, 8.866, 23.206], [6.716, 7.118, 22.107], [1.233, 2.082, 17.917], [0.053, 5.373, 21.618], [2.438, 7.083, 18.258], [7.828, 1.868, 21.819], [8.914, 8.926, 17.879], [9.118, 1.761, 17.964], [5.031, 1.925, 19.449], [1.468, 3.618, 22.102], [5.049, 8.909, 19.524], [8.159, 7.116, 23.632], [5.348, 0.119, 23.58], [7.829, 5.368, 21.818], [2.35, 7.477, 16.042], [7.714, 0.134, 18.359], [7.83, 8.867, 21.819], [5.348, 3.619, 23.581], [4.052, 5.367, 23.207], [1.194, 0.144, 19.923], [1.133, 3.585, 20.059], [4.053, 1.866, 23.208], [7.81, 3.496, 18.148], [9.252, 6.895, 19.297], [0.053, 8.872, 21.619], [5.302, 5.372, 21.624], [6.57, 5.255, 17.931], [0.1, 3.619, 23.574], [2.907, 3.618, 23.629], [4.033, 5.697, 17.569], [6.435, 3.656, 19.935], [10.457, 1.889, 19.555], [6.549, 1.846, 18.118], [6.717, 0.116, 22.108], [9.179, 0.066, 19.778], [9.149, 3.664, 19.644], [3.828, 1.862, 17.727], [2.908, 0.117, 23.63], [5.139, 5.373, 19.486], [0.053, 1.872, 21.617], [2.581, 8.868, 21.815], [4.678, 3.788, 16.005], [9.304, 5.367, 23.204], [6.716, 3.618, 22.107], [5.301, 1.873, 21.623], [3.064, 3.713, 17.404], [1.029, 8.966, 17.854], [2.907, 7.117, 23.629], [10.319, 8.862, 19.482], [2.58, 5.368, 21.817], [5.763, 9.584, 14.259], [2.463, 0.246, 18.144], [9.9, 9.54, 16.042], [10.354, 2.617, 16.315], [8.29, 5.904, 12.74], [3.96, 0.112, 19.639], [4.979, 7.514, 15.651], [10.254, 3.553, 14.274], [0.102, 0.838, 15.226], [4.839, 2.495, 15.101], [10.143, 7.57, 15.443], [6.425, 8.912, 18.033], [9.173, 5.66, 15.184], [1.071, 7.049, 15.28], [6.438, 0.084, 19.99], [9.909, 1.439, 13.163], [3.788, 9.694, 15.127], [6.115, 5.418, 14.024], [1.893, 3.547, 15.664]]}, "structure_after_r2SCAN": {"cell_angstrom": [10.5, 10.5, 29.0], "elements": "O O Si Si O O O O O Si O O O Si Si Si O O Si O Si O O Si O Si O Si O O O O O O O Si Si O Si O Si Si Si O O O Si Si O Si O O O O Si O O Si O O O O O O Si O O O O O Si O Hf O O O O Hf Hf Hf O O O O O Hf O Hf O Hf O O O O Hf Hf O O Hf O O O Hf Hf Hf O O O O Hf O O Hf O O Hf Hf O O O O O O O O Hf O Hf O O O O Hf O O O Hf Hf O Hf O O Hf O Yb Yb Yb Yb O O O O O Be O O Yb Be O Yb O O O", "tags": "0101110001010011111010110011101101100000001000010100000110111011010100112212122211112121211122221212111212221122211211221221111211121221222112121111111111111111111", "positions_angstrom": [[4.548, 9.423, 6.41], [9.87, 3.552, 9.418], [1.286, 8.733, 9.019], [0.632, 2.588, 9.841], [3.952, 3.54, 18.955], [3.771, 1.871, 11.074], [8.358, 1.677, 8.58], [8.595, 7.397, 7.873], [8.01, 4.345, 7.685], [4.597, 5.563, 10.248], [7.079, 8.586, 5.92], [0.349, 1.757, 11.147], [4.397, 6.359, 8.797], [4.321, 5.8, 7.3], [3.704, 8.184, 15.7], [4.06, 1.126, 12.452], [8.868, 6.195, 10.16], [0.924, 5.555, 14.288], [1.323, 4.032, 14.038], [0.946, 1.65, 8.562], [9.364, 7.452, 9.268], [2.76, 8.645, 8.331], [5.96, 1.503, 9.812], [6.673, 6.316, 12.603], [8.089, 6.135, 5.694], [7.242, 4.876, 6.34], [7.841, 2.85, 15.626], [4.591, 2.403, 9.771], [5.7, 1.29, 14.761], [6.336, 0.711, 5.438], [6.698, 7.858, 13.04], [3.137, 5.68, 11.004], [6.229, 2.314, 7.477], [7.912, 1.476, 13.354], [2.258, 3.927, 12.733], [0.662, 1.818, 6.951], [0.393, 9.435, 6.344], [3.767, 2.085, 8.412], [6.037, 2.273, 5.88], [2.039, 2.406, 6.375], [8.977, 3.139, 8.149], [6.831, 1.205, 8.478], [10.267, 8.933, 11.395], [0.237, 0.528, 6.045], [6.647, 10.227, 7.857], [4.456, 2.57, 5.739], [3.451, 2.866, 6.994], [9.621, 6.073, 11.586], [1.895, 8.942, 5.902], [1.923, 4.638, 11.305], [9.952, 2.892, 6.866], [6.951, 3.549, 5.368], [3.434, 4.455, 7.276], [9.718, 8.455, 5.751], [8.378, 7.651, 6.286], [4.896, 3.983, 9.938], [1.896, 3.606, 10.066], [3.227, 8.516, 6.757], [9.892, 9.794, 12.685], [0.352, 5.041, 11.533], [3.583, 1.871, 13.698], [3.613, 6.975, 6.43], [7.66, -0.017, 15.533], [5.818, 6.092, 11.197], [6.135, 9.835, 6.359], [9.128, 8.794, 10.196], [0.512, 7.299, 9.195], [10.38, 7.43, 12.024], [0.296, 9.447, 7.957], [5.799, 5.492, 6.734], [7.293, 1.516, 14.832], [1.151, 9.343, 10.542], [1.415, -0.091, 21.628], [5.25, 8.664, 21.149], [9.442, 4.46, 16.936], [0.047, -0.087, 23.101], [1.139, 6.894, 19.504], [9.252, 1.659, 22.728], [1.414, 6.91, 21.627], [9.252, 8.658, 22.731], [3.769, 8.541, 17.317], [6.471, 6.914, 19.399], [3.904, 6.944, 19.314], [7.522, 6.424, 15.767], [5.295, 6.912, 23.107], [5.6, 5.436, 15.626], [8.107, -0.091, 23.156], [7.668, 7.103, 17.659], [2.527, 1.659, 21.344], [-0.021, 4.974, 18.95], [1.547, 5.092, 17.622], [4.848, -0.198, 12.392], [0.048, 6.912, 23.102], [8.107, 3.41, 23.155], [3.999, 8.658, 22.732], [6.664, 6.91, 21.633], [1.213, 1.855, 17.537], [-0.0, 5.165, 21.144], [2.428, 6.893, 17.906], [7.775, 1.66, 21.345], [8.967, 8.816, 17.249], [9.058, 1.563, 17.532], [5.002, 1.707, 18.988], [1.414, 3.41, 21.627], [5.045, 8.703, 19.067], [8.106, 6.909, 23.158], [5.295, -0.089, 23.106], [7.776, 5.16, 21.344], [2.377, 7.25, 15.674], [7.707, -0.063, 17.892], [7.778, 8.659, 21.345], [5.296, 3.411, 23.107], [3.999, 5.159, 22.733], [1.151, -0.049, 19.465], [1.093, 3.382, 19.592], [4.0, 1.658, 22.734], [7.772, 3.303, 17.803], [9.252, 6.758, 18.786], [0.0, 8.664, 21.144], [5.249, 5.164, 21.15], [6.58, 5.058, 17.521], [0.047, 3.411, 23.1], [2.854, 3.41, 23.155], [4.056, 5.51, 17.202], [6.416, 3.439, 19.487], [10.416, 1.663, 19.114], [6.526, 1.644, 17.664], [6.664, -0.092, 21.634], [9.138, -0.176, 19.297], [9.112, 3.43, 19.247], [3.812, 1.682, 17.266], [2.855, -0.091, 23.156], [5.129, 5.203, 19.056], [-0.0, 1.664, 21.142], [2.528, 8.66, 21.341], [4.561, 3.641, 15.591], [9.251, 5.159, 22.729], [6.663, 3.41, 21.633], [5.248, 1.665, 21.149], [3.041, 3.561, 17.074], [1.205, 8.646, 17.579], [2.854, 6.909, 23.154], [10.316, 8.644, 18.991], [2.527, 5.16, 21.343], [5.73, 9.463, 14.061], [2.445, 0.03, 17.678], [9.489, 9.354, 15.075], [10.35, 2.433, 16.007], [8.363, 5.768, 12.632], [3.946, -0.093, 19.159], [4.997, 7.318, 15.259], [10.3, 3.382, 13.961], [-0.006, 0.659, 14.923], [4.537, 2.256, 14.845], [10.136, 7.35, 15.155], [6.451, 8.74, 17.568], [9.19, 5.429, 14.903], [1.06, 6.864, 15.006], [6.423, -0.115, 19.513], [9.922, 1.417, 12.932], [3.77, 9.54, 14.894], [6.098, 5.272, 13.71], [1.856, 3.348, 15.398]]}, "run_times": ["melt and quench of 2 cells with the learned potential PET-MAD, 64 runs (163 atoms): 3,358 to 9,322 s each on 4 vCPUs (AMD EPYC).", "r²SCAN relaxation in VASP, 128 runs (163 atoms): 1,114 to 22,033 s each on 16 vCPUs (AMD EPYC, Intel Xeon).", "HSE06 single point in VASP, 4 runs (163 atoms): 1,211 to 2,397 s each on 16 vCPUs (AMD EPYC, Intel Xeon)."]}